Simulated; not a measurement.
{"formula": "Zr2Fe3Cu", "space_group": "P6_3/mmc", "property": "electric field gradients and quadrupole couplings", "method": {"name": "r²SCAN", "program": "dft", "known_error": "In our tests on 74 crystals, none a known magnet or with a U, 83 quadrupole couplings lay typically 10% from the measured ones, but small ones can be far off, and in four salts with nearly degenerate d orbitals Fe's Mössbauer splittings were mostly 1.6 to 3 times too large."}, "notes": ["The gradients are for atoms at rest. Vzz is the tensor's principal value of largest size. A coupling is the size of eQVzz/h, for the isotope's tabulated quadrupole moment Q (Stone, IAEA, INDC(NDS)-0833, 2021).", "The gradients are those of the magnetic state, whose order, uneven filling of the orbitals or slight distortion can give a site a gradient or an asymmetry that the structure's symmetry forbids. Where it makes a site's atoms differ, the largest is given. An NQR line leaves out the hyperfine field of that order, which would split it.", "The remaining notes are on the crystal's structure and ground state.", "r²SCAN puts the magnetic metals Cr, Fe and Co too low in energy beside many of their compounds, so one that has been made can seem unstable, most of all where that element is among its competing phases.", "r²SCAN can give a metal moments that are too large, or that the real one lacks, and can choose the wrong order."], "caution": "Some of these results are doubtful; see the notes after them.", "structure": {"cell": {"a": 4.972, "c": 8.275}, "sites": [["Zr", "4f", "1/3", "2/3", 0.0637], ["Fe", "6h", 0.8308, 0.6616, 0.25], ["Cu", "2a", 0, 0, 0]], "relaxed_in": "r²SCAN", "starting_structure": "a calculated one from the Alexandria database"}, "values": {"sites": {"Zr": {"Vzz_1e21_V_per_m2": -1.1, "asymmetry": 0.0, "isotope": "91Zr", "quadrupole_coupling_size_MHz": 4.7, "highest_NQR_line_MHz": 1.41}, "Fe": {"Vzz_1e21_V_per_m2": -4.26, "asymmetry": 0.21}, "Cu": {"Vzz_1e21_V_per_m2": -1.24, "asymmetry": 0.0, "Vzz_axis": "along c", "isotope": "63Cu", "quadrupole_coupling_size_MHz": 6.6, "highest_NQR_line_MHz": 3.3}}}, "ground_state": {"method": "r²SCAN", "program": "dft", "energy_above_hull_meV_per_atom": 64, "magnetic_order": "antiferromagnetic"}, "notes_on_the_results": {"notes": ["By Löwdin's projections, Cu's d orbitals hold 9.64 electrons, and dxy + dx²−y² − (dxz + dyz)/2 − dz² is 0.00, with z along the axis of Vzz. These counts move charge from anions to cations, so they compare only between sites with like neighbours, and to about 0.03 electron. A positive imbalance makes Vzz more positive, but uneven p orbitals, which aren't counted, often outweigh it.", "At Zr and Fe, a coarser mesh of k-points may change the gradient by up to a quarter, or by 0.04 × 10²¹ V/m² where it is small."]}, "run_times": {"this_property": ["r²SCAN single point with electric field gradients, 2 runs (12 atoms, spin-polarised): 44 s (600 k-points) and 84 s (1,352 k-points) on 16 vCPUs.", "r²SCAN single point (12 atoms, 600 k-points, spin-polarised): 54 s on 16 vCPUs (Intel Xeon).", "Together these used 49 vCPU-minutes."]}}